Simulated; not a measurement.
{"formula": "ZnSnP4O12", "space_group": "C2/c", "property": "electric field gradients and quadrupole couplings", "method": {"name": "r²SCAN", "program": "dft", "known_error": "In our tests on 74 crystals, 83 quadrupole couplings of various elements lay typically 10% from the measured ones, and within 25% four times in five, though small ones can be far off."}, "notes": ["The gradients are for atoms at rest. Vzz is the tensor's principal value of largest size. A coupling is the size of eQVzz/h, for the isotope's tabulated quadrupole moment Q (Stone, IAEA, INDC(NDS)-0833, 2021). A site's number counts its element's sites in the structure's order.", "Spin–orbit coupling is left out, which can move the gradients at and beside Sn. In our tests it moved some heavy elements' by next to nothing, and Bi's in Bi₂Se₃ by over half.", "The remaining notes are on the crystal's structure and ground state.", "The gap in r²SCAN is typically 20 to 30% too narrow, by our tests."], "caution": "Some of these results are doubtful; see the notes after them.", "structure": {"cell": {"a": 12.446, "b": 8.534, "c": 10.664, "beta": 119.88}, "sites": [["Zn", "4e", 0, 0.5152, 0.25], ["Sn", "4c", 0.25, 0.25, 0], ["P", "8f", 0.0089, 0.2466, 0.4845], ["P", "8f", 0.1879, 0.003, 0.6822], ["O", "8f", 0.0221, 0.2941, 0.9013], ["O", "8f", 0.047, 0.3664, 0.4145], ["O", "8f", 0.1102, 0.1579, 0.1408], ["O", "8f", 0.1098, 0.1097, 0.5422], ["O", "8f", 0.1935, 0.4643, 0.8154], ["O", "8f", 0.1912, 0.0677, 0.8121]], "relaxed_in": "r²SCAN", "starting_structure": "a calculated one from the Materials Project"}, "values": {"sites": {"Zn": {"Vzz_1e21_V_per_m2": -2.68, "asymmetry": 0.83, "Vzz_axis": "at 40° to its shortest bond (to O)", "isotope": "67Zn", "quadrupole_coupling_size_MHz": 7.92, "highest_NQR_line_MHz": 2.16}, "Sn": {"Vzz_1e21_V_per_m2": 4.8, "asymmetry": 0.45}, "P1": {"Vzz_1e21_V_per_m2": -7.39, "asymmetry": 0.65}, "P2": {"Vzz_1e21_V_per_m2": -7.59, "asymmetry": 0.65}, "O1": {"Vzz_1e21_V_per_m2": 9.32, "asymmetry": 0.33, "isotope": "17O", "quadrupole_coupling_size_MHz": 5.77, "highest_NQR_line_MHz": 1.7}, "O2": {"Vzz_1e21_V_per_m2": 10.1, "asymmetry": 0.23, "isotope": "17O", "quadrupole_coupling_size_MHz": 6.24, "highest_NQR_line_MHz": 1.85}, "O3": {"Vzz_1e21_V_per_m2": 14.5, "asymmetry": 0.25, "isotope": "17O", "quadrupole_coupling_size_MHz": 8.96, "highest_NQR_line_MHz": 2.66}, "O4": {"Vzz_1e21_V_per_m2": 14.2, "asymmetry": 0.19, "isotope": "17O", "quadrupole_coupling_size_MHz": 8.8, "highest_NQR_line_MHz": 2.62}, "O5": {"Vzz_1e21_V_per_m2": 9.6, "asymmetry": 0.36, "isotope": "17O", "quadrupole_coupling_size_MHz": 5.94, "highest_NQR_line_MHz": 1.74}, "O6": {"Vzz_1e21_V_per_m2": 8.89, "asymmetry": 0.12, "isotope": "17O", "quadrupole_coupling_size_MHz": 5.51, "highest_NQR_line_MHz": 1.65}}}, "ground_state": {"method": "r²SCAN", "program": "dft", "energy_above_hull_meV_per_atom": 82, "magnetic_order": "none"}, "notes_on_the_results": {"notes": ["Where the asymmetry is near 1, Vzz's sign and axis say little."]}, "run_times": {"this_property": ["r²SCAN single point with electric field gradients (36 atoms, 84 k-points): 11 s on 16 vCPUs (AMD EPYC)."]}}